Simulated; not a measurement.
{"formula": "Tl2CuNbS4", "space_group": "Fddd", "property": "effective masses", "method": {"name": "r²SCAN+rVV10 without spin–orbit coupling or phonons, as the bare bands' conductivity masses, averaged over each edge's carriers at 300 K", "program": "The DFT code and BoltzTraP2 26.3.1", "known_error": "In our tests against HSE06 with spin–orbit coupling, r²SCAN's mean masses were 8% off for the electrons of 12 semiconductors and 13% off for the holes of nine, which were mostly too light."}, "notes": ["A carrier's mass is the harmonic mean over directions.", "The distance to the next band is the least at one k-point, among the states within 0.1 eV of the edge.", "Spin–orbit coupling on its heavy atoms can change the masses markedly.", "Coordinates of k are in the reciprocal axes of the conventional cell.", "The remaining notes are on the crystal's structure and ground state.", "r²SCAN+rVV10 puts Cu's and Ag's filled d levels too high, so such a compound's gap is typically 0.6 to 1.1 eV too narrow, and can close."], "caution": "Some of these results are doubtful; see the notes after them.", "values": {"electron_mass_mₑ": 0.88, "electron_masses_by_direction_mₑ": {"along a": 0.84, "along c": 0.9, "along b": 0.9}, "electron_density_of_states_mass_mₑ": 1.3, "effective_density_of_conduction_states_at_300_K_per_cm3": 3.7e+19, "conduction_bottom_at": "near k = (0.11, 0, 0)", "distance_to_the_next_conduction_band_eV": 0.12, "hole_mass_mₑ": 1.1, "hole_masses_by_direction_mₑ": {"along a": 0.66, "along b": 0.94, "along c": 4.2}, "hole_density_of_states_mass_mₑ": 2.4, "effective_density_of_valence_states_at_300_K_per_cm3": 9.2e+19, "valence_top_at": "near k = (0.4, 0, 0)", "distance_to_the_next_valence_band_eV": 0.0}, "structure": {"origin_choice": 2, "cell": {"a": 5.549, "b": 12.903, "c": 22.633}, "sites": [["Tl", "16g", 0.125, 0.125, 0.447], ["Cu", "8a", 0.125, 0.125, 0.125], ["Nb", "8b", 0.125, 0.125, 0.625], ["S", "32h", 0.1191, 0.274, 0.9324]], "relaxed_in": "r²SCAN+rVV10", "starting_structure": "a calculated one, made by putting other elements into a structure from the Materials Project or the Crystallography Open Database and relaxing it with the learned potential PET-OMat"}, "ground_state": {"method": "r²SCAN+rVV10", "program": "dft", "energy_above_hull_meV_per_atom": 7, "magnetic_order": "none"}, "notes_on_the_results": {"notes": ["HSE06 puts the valence top near k = (0.26, 1, 1), so the holes' masses may differ from these."]}, "run_times": {"this_property": ["r²SCAN+rVV10 single point with band energies, 6 runs (16 atoms, 20 k-points): from 15 s (bands at 65 k-points) to 59 s (bands at 320 k-points) on 16 vCPUs (Intel Xeon), summing to 3.7 min.", "r²SCAN+rVV10 single point with band energies (16 atoms, 20 k-points, bands at 2 k-points): 11 s on 4 vCPUs (Intel Xeon).", "BoltzTraP2, band interpolation and Boltzmann transport (16 atoms, 8 bands, 559 irreducible k-points): 21 s on 4 vCPUs (AMD EPYC).", "Together these used 61 vCPU-minutes."]}}